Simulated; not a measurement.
{"formula": "La4Co3RuSi4", "space_group": "P-4m2", "property": "altermagnetism and spin splitting", "method": {"name": "r²SCAN", "program": "dft", "known_error": "Its classing of a given order agreed with a second analysis for all 137 antiferromagnets in our tests, so it is as sure as the calculated order and structure."}, "notes": ["The remaining notes are on the crystal's structure and ground state.", "r²SCAN puts the magnetic metals Cr, Fe and Co too low in energy beside many of their compounds, so one that has been made can seem unstable, most of all where that element is among its competing phases.", "r²SCAN can give a metal moments that are too large, or that the real one lacks, and can choose the wrong order."], "caution": "The crystal's structure or ground state is in some doubt; see the notes after the results.", "values": {"is_altermagnet": false, "largest_spin_moment_within_a_sphere_μB": 0.88}, "structure": {"cell": {"a": 4.077, "c": 14.815}, "sites": [["La", "2g", 0, 0.5, 0.1511], ["La", "2g", 0, 0.5, 0.6561], ["Co", "1a", 0, 0, 0], ["Co", "1b", 0.5, 0.5, 0], ["Co", "1c", 0.5, 0.5, 0.5], ["Ru", "1d", 0, 0, 0.5], ["Si", "2g", 0, 0.5, 0.4189], ["Si", "2g", 0, 0.5, 0.9224]], "relaxed_in": "r²SCAN", "starting_structure": "a calculated one, made by putting other elements into a structure from the Materials Project or the Crystallography Open Database and relaxing it with the learned potential PET-OMat"}, "ground_state": {"method": "r²SCAN", "program": "dft", "energy_above_hull_meV_per_atom": 6, "magnetic_order": "antiferromagnetic", "kind_of_order_is_decided_in_this_method": false}, "notes_on_the_results": {"notes": ["In the calculated order, spins are opposed in half of the Co1–Co2 pairs at 2.88 Å and in all of the Co1–Co1 pairs at 4.08 Å. An element's sites are numbered as they come in the structure. The real crystal's pattern can be another.", "It isn't an altermagnet, since a translation takes one spin's atoms to the other's, which makes the two spins' bands the same at every k-point. None of the orders that were searched is one.", "The remaining notes are on the crystal's structure and ground state.", "The magnetic order is undecided, since the lowest states are too close to rank with confidence.", "In its magnetic order, a distortion strains the crystal by up to 0.4%, which is averaged out in the structure that is given."]}}